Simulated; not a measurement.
{"formula": "Ag3ZrBr7", "space_group": "Cm", "property": "Bader charges", "method": {"name": "r²SCAN+rVV10, with Bader's analysis of the density", "program": "our DFT code", "known_error": "In our tests on over 100 crystals, our DFT code's and VASP's mean charges of an element differed by 0.01 e in the median, and by about 0.3 e at most, in perchlorates, where our DFT code's match a calculation with all the electrons."}, "notes": ["Sites are numbered by element in the order of the structure's list, and are given only where an element's atoms differ by 0.05 e or more.", "A Bader charge is not an oxidation state: in a salt it's usually smaller, and in an alloy it also counts how the atoms share the space.", "Our own script averages the atoms' charges, and gives any maximum of the density on a bond between two like atoms of a non-metal or metalloid to those atoms.", "The remaining notes are on the crystal's structure and ground state.", "r²SCAN+rVV10 puts Cu's and Ag's filled d levels too high, so such a compound's gap is typically 1 to 2 eV too narrow, and can close."], "caution": "The crystal's structure or ground state is in some doubt; see the notes after the results.", "values": {"mean_charges_e": {"Ag": 0.51, "Zr": 2.24, "Br": -0.54}, "charges_of_unlike_sites_e": {"Br1": -0.41, "Br2": -0.57, "Br3": -0.55, "Br4": -0.56, "Br5": -0.55}, "mean_basin_volumes_Å3": {"Ag": 23.1, "Zr": 12.8, "Br": 34.0}}, "structure": {"cell": {"a": 14.615, "b": 7.615, "c": 7.422, "beta": 128.4}, "sites": [["Ag", "2a", 0, 0, 0], ["Ag", "4b", 0.2579, 0.1964, 0.9727], ["Zr", "2a", 0.6359, 0, 0.2765], ["Br", "2a", 0.0717, 0, 0.7545], ["Br", "2a", 0.749, 0, 0.7507], ["Br", "2a", 0.5304, 0, 0.8517], ["Br", "4b", 0.2771, 0.2479, 0.3745], ["Br", "4b", 0.4923, 0.239, 1.2508]], "relaxed_in": "r²SCAN+rVV10", "starting_structure": "a calculated one from the Alexandria database"}, "ground_state": {"method": "r²SCAN+rVV10", "program": "our DFT code", "energy_above_hull_meV_per_atom": 49, "magnetic_order": "none"}, "notes_on_the_results": {"notes": ["The remaining notes are on the crystal's structure and ground state.", "The crystal's relaxation moved far from the starting structure."]}, "run_times": {"this_property": ["Our DFT code, r²SCAN+rVV10 single point with Bader charges (11 atoms, 5×5×5 k-mesh): 8 s on 16 vCPUs (AMD EPYC)."]}}